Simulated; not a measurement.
{"formula": "Cu2MgSnS4", "space_group": "I-42m", "property": "point defect", "of": {"defect": "Sn vacancy"}, "method": {"name": "r²SCAN supercell at one k-point, searched from several starting structures in PBEsol, corrected for its size, and set against HSE06's band edges", "program": "VASP 6.6.1, with our DFT code for the band edges and the permittivity, and pydefect 0.10.1 for the correction"}, "notes": ["Charges from +2 to −4 were calculated, in a supercell of 48 atoms whose images lie 10.3 Å apart. There, at one mean-value k-point, away from Γ, VASP relaxed 40 defect structures with PBEsol, and then, with r²SCAN, the best at each charge that the defect held. A relaxation stops, often at its first step in the second functional, once it is predicted to gain under 4 meV more in the first or 8 meV in the second, and that gain is counted. One that runs out of steps may have up to 50 meV left. The size correction (after Kumagai and Oba) uses a static permittivity of 9.9 to 10.2 by axis.", "The remaining notes are on the crystal's structure and ground state.", "r²SCAN puts Cu's and Ag's filled d levels too high, so such a compound's gap is typically 0.6 to 1.1 eV too narrow, and can close."], "caution": "Some of these results are doubtful; see the notes after them.", "structure": {"cell": {"a": 5.523, "c": 10.813}, "sites": [["Cu", "4d", 0, 0.5, 0.25], ["Mg", "2a", 0, 0, 0], ["Sn", "2b", 0, 0, 0.5], ["S", "8i", 0.2484, 0.2484, 0.3641]], "relaxed_in": "r²SCAN", "starting_structure": "a calculated one, made by putting other elements into a structure from the Materials Project or the Crystallography Open Database and relaxing it with the learned potential PET-OMat"}, "values": {"host_band_gap_eV": 1.48, "stable_charges": null, "transition_levels": [{"charges": "+2/+1", "above_valence_band_eV": null, "below_conduction_band_eV": null}, {"charges": "+1/-1", "above_valence_band_eV": null, "below_conduction_band_eV": null}, {"charges": "-1/-2", "above_valence_band_eV": 1.35, "below_conduction_band_eV": 0.13}], "formation_energy_with_fermi_level_at_valence_band_top_eV": {"+2": 3.04, "+1": null, "0": 4.19, "-1": 4.32, "-2": 5.67, "-3": 7.54}, "formation_energy_with_fermi_level_in_mid_gap_eV": null, "growth_for_these_energies": {"favours_the_defect": "most", "chemical_potentials_from_elements_at_0_K_eV": {"Sn": -0.36}, "in_equilibrium_with": ["the phases into which the crystal would decompose, in its place", "solid MgS from the Materials Project", "solid SnS from the Materials Project", "solid Cu₃SnS₄ from Alexandria", "solid Cu₂MgSn₃S₈ (structure by analogy)"]}, "opposite_growth": {"chemical_potentials_from_elements_at_0_K_eV": {"Sn": -0.14}, "in_equilibrium_with": ["the phases into which the crystal would decompose, in its place", "elemental Cu", "solid SnS from the Materials Project", "solid Cu₃SnS₄ from Alexandria"], "adds_to_formation_energy_eV": 0.22}, "unpaired_electrons": {"+2": 0, "+1": 1, "-1": null, "-2": 2}}, "ground_state": {"method": "r²SCAN", "program": "our DFT code", "energy_above_hull_meV_per_atom": 19, "magnetic_order": "none"}, "notes_on_the_results": {"notes": ["Aligned by the mean electrostatic potential, HSE06's valence-band top lies 0.73 eV below r²SCAN's, and its conduction-band bottom 0.11 eV above r²SCAN's, whose gap is 0.64 eV with the supercell's settings. These values leave out spin–orbit coupling, which narrows the ground state's gap by 0.03 eV. Unless it is said below, a deep level stays put while those edges move, so its depth changes by that edge's shift.", "It isn't clear whether one of its orbitals shifts with a band edge from r²SCAN to HSE06, which leaves its donor level and its acceptor level unsettled.", "At a charge of −2, with two unpaired electrons, its 4 nearest S (at first 2.43 Å away) move about 0.05 Å inwards. At a charge of −1, with three unpaired electrons, its 4 nearest S (at first 2.43 Å away) move about 0.05 Å inwards. At a charge of +1, with one unpaired electron and 77% of the atoms' spin on two S and two Cu, one S atom nearby moves 2.5 Å, into the empty site, and then has 2 S at 2.11 Å. At a charge of +2, one S atom nearby moves 2.5 Å, into the empty site, and then has 3 S at 2.11 to 2.50 Å.", "These energies put the crystal 19 meV per atom above its competing phases of other formulas, which is within the functional's error, so it is taken as level with them, which narrows the chemical potentials' range or fixes them.", "The following capture's numbers are only for information, and aren't settled, since the energy of one of its two charges isn't. At a charge of 0 the defect can capture a hole from the valence-band top, which frees 0.86 eV. Its luminescence isn't settled, since with the atoms held the charge of +1 came out below its relaxed state, so these numbers are only for information. The relaxation is −0.06 eV within the cell, and −0.26 eV with the correction for its size, which would put the emission's peak at 1.12 eV. This capture is at the level (+1/0), 0.86 eV above the valence-band top and 0.62 eV below the conduction-band bottom. That isn't among the levels above, since the state at a charge of 0 misses being stable by 0.36 eV where it comes nearest. In that state, with two unpaired electrons and 60% of the atoms' spin on four S and three Cu, its 4 nearest S (at first 2.43 Å away) move about 0.05 Å inwards.", "At a charge of −2 or above, the vacancy's holes can bond the anions around it in many ways. So further starting structures brought those anions together, or moved one towards the empty site. The most promising new structures, if any, were also relaxed in r²SCAN, and count where it finds them clearly lower. A still lower one isn't ruled out. The spin isn't settled, since with one unpaired electron the charge of −1 lies only about 0.06 eV higher than with three. That near the conduction-band bottom, and at so high a charge, (−1/−2) may not lie in the gap at all, given the error of the correction for the cell's size.", "At a charge of +1 the search missed a lower structure, that of the next charge, so its energy and levels aren't settled. That charge may be the lowest in mid-gap, so the energy there isn't settled. With the Fermi level at the conduction-band bottom, Mg on Sn's site and a distant vacancy of Mg together cost 2.4 eV less, so there this vacancy may turn into such a pair.", "These numbers aren't settled, and are only for information. The charges that came out stable are +2, +1, −1 and −2. With the Fermi level at the valence-band top, the formation energy came out at 3.33 eV at a charge of +1. Counted from the valence-band top, the runs put the level (+2/+1) at 0.29 eV and the level (+1/−1) at 0.50 eV. In mid-gap the formation energy came out at 3.58 eV.", "With the Fermi level at the valence-band top, the formation energy is 9.85 eV at a charge of −4. By these runs that charge is never stable, and in a larger cell the defect may not keep it.", "The size correction reaches 3.1 eV, so the energy at a charge of −2 and −3 is less sure. Each charge's spin was chosen at a k-point that splits degenerate levels, and in PBEsol unless another came close there, so a higher one may be the true one. At a charge of +2 it has in effect become S on Sn's site beside a vacancy of S. No barrier to that change was calculated, so a plain vacancy may persist, with other levels. Only the nearest neighbours are listed, so longer bonds may be left out."], "on_the_method": {"known_error": "This sort of defect wasn't checked systematically, but donors' levels deeper than 0.1 eV were 0.4 eV from measured ones on average, and anion vacancies' 0.6 eV; formation energies were 0.5 eV off for Schottky and Frenkel pairs, nearly all in halides, and a like calculation of neutral oxygen vacancies was 0.8 eV off."}}, "run_times": {"this_property": ["Our DFT code, HSE06 single point with band energies (8 atoms, 5×5×5 k-mesh, bands at 1 k-point): 47 s on 16 vCPUs (AMD EPYC).", "Our DFT code, r²SCAN single point with band energies (8 atoms, 147 k-points, bands at 4 k-points): 9 s on 4 vCPUs (AMD EPYC).", "Our DFT code, r²SCAN DFPT Γ-point phonons, permittivity and Born charges with their ground state (8 atoms, 245 k-points, 980-point k-mesh for the density and further k-points of its own for the field's response): 80 s on 16 vCPUs (AMD EPYC).", "pydefect, finite-size charge corrections, 41 runs: 2 to 4 s each on 4 vCPUs (AMD EPYC), summing to 1.8 min.", "Its runs, timed or not, include those on the perfect crystal, and any on an element, but not those behind its hull of competing phases."]}}